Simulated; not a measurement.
{"formula": "Ag2CdGeS4", "space_group": "Pna2_1", "property": "Bader charges", "method": {"name": "r²SCAN, with Bader's analysis of the density", "program": "our DFT code", "known_error": "In our tests on over 100 crystals, our DFT code's and VASP's mean charges of an element differed by 0.01 e in the median, and by about 0.3 e at most, in perchlorates, where our DFT code's match a calculation with all the electrons."}, "notes": ["A Bader charge is not an oxidation state: in a salt it's usually smaller, and in an alloy it also counts how the atoms share the space.", "Our own script averages the atoms' charges, and gives any maximum of the density on a bond between two like atoms of a non-metal or metalloid to those atoms.", "The remaining notes are on the crystal's structure and ground state.", "r²SCAN puts Cu's and Ag's filled d levels too high, so such a compound's gap is typically 0.6 to 1.1 eV too narrow, and can close."], "structure": {"cell": {"a": 13.821, "b": 8.041, "c": 6.639}, "sites": [["Ag", "4a", 0.0758, 0.2413, 0], ["Ag", "4a", 0.1604, 0.9995, 0.482], ["Cd", "4a", 0.1583, 0.4877, 0.4908], ["Ge", "4a", 0.0902, 0.7424, 0.9971], ["S", "4a", 0.0606, 0.2417, 0.615], ["S", "4a", 0.092, 0.7455, 0.6621], ["S", "4a", 0.164, 0.5132, 0.1074], ["S", "4a", 0.1648, 0.973, 0.1041]], "relaxed_in": "r²SCAN", "starting_structure": "a calculated one from the Materials Project"}, "values": {"mean_charges_e": {"Ag": 0.45, "Cd": 0.96, "Ge": 1.43, "S": -0.82}, "mean_basin_volumes_Å3": {"Ag": 22.3, "Cd": 20.2, "Ge": 13.1, "S": 26.6}}, "ground_state": {"method": "r²SCAN", "program": "our DFT code", "energy_above_hull_meV_per_atom": 0, "magnetic_order": "none"}, "run_times": {"this_property": ["Our DFT code, r²SCAN single point with Bader charges (32 atoms, 60 k-points): 41 s on 16 vCPUs (AMD EPYC)."]}}